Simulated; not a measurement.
{"formula": "VRuIr2", "space_group": "P4/mmm", "property": "Mössbauer parameters", "of": {"nucleus": "193Ir"}, "method": {"name": "r²SCAN", "program": "dft", "known_error": "These runs use's own PAW data, which differ from the ground state's."}, "notes": ["Spin–orbit coupling is left out, which can move the gradients at and beside Ir. In our tests it moved some heavy elements' by next to nothing, and Bi's in Bi₂Se₃ by over half."], "values": {"sites": {"Ir": {"isomer_shift_mm_per_s": 1.09, "quadrupole_splitting_mm_per_s": -0.56, "Vzz_1e21_V_per_m2": -3.43, "asymmetry": 0.61, "Vzz_axis": "at right angles to c"}}}, "structure": {"cell": {"a": 3.798, "c": 3.795}, "sites": [["V", "1a", 0, 0, 0], ["Ru", "1c", 0.5, 0.5, 0], ["Ir", "2e", 0, 0.5, 0.5]], "relaxed_in": "r²SCAN", "starting_structure": "a calculated one from the Alexandria database"}, "ground_state": {"method": "r²SCAN", "program": "dft", "energy_above_hull_meV_per_atom": 2, "magnetic_order": "none"}, "notes_on_the_results": {"notes": ["The parameters are for atoms at rest. Velocities are for the γ ray of 73 keV. The splitting has the sign of eQVzz, for the ground level's tabulated quadrupole moment Q of +751 mb (Stone, IAEA, INDC(NDS)-0833, 2021).", "By Löwdin's projections in the DFT code, Ir's d orbitals hold 7.87 electrons, and dxy + dx²−y² − (dxz + dyz)/2 − dz² is +0.05, with z along the axis of Vzz. These counts move charge from anions to cations, so they compare only between sites with like neighbours, and to about 0.03 electron. A positive imbalance makes Vzz more positive, but uneven p orbitals, which aren't counted, often outweigh it.", "The isomer shift is against Ir metal, from the density at the nucleus by a straight line that is fitted to the measured shifts of 7 sites. So few sites make the known error itself unsure, and five of them are complex ions, which we calculated in salts of our own choice."]}, "run_times": {"this_property": ["r²SCAN single point with electric field gradients (4 atoms, 17,640 k-points): 93 s on 4 vCPUs (Intel Xeon).", "r²SCAN single point with electric field gradients on a coarser k-mesh as a check (4 atoms, 6,750 k-points): 40 s on 4 vCPUs (Intel Xeon).", "r²SCAN single point (4 atoms, 3,920 k-points): 23 s on 4 vCPUs (AMD EPYC).", "Together these used 10 vCPU-minutes."]}}